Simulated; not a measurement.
{"material": "amorphous SiO₂/largely crystalline HfO₂ with an oxide layer of 75% Sn and 25% Al", "family": "dipole layers between amorphous silica and largely crystalline hafnia", "design": {"dopant": "Sn", "codopant": "Al", "share": 25}, "added_cations_1e14_per_cm2": {"Al": 1.81, "Sn": 5.44}, "method": "Learned potentials made this structure. NEP89 quenched the two films, and PET-MAD relaxed them, and then, with every mass set to 25 u, melted the middle of the stack at 5000 K, held it at 3200 K for 4.5 ps, cooled it to 1400 K in 9 ps and then to 100 K, and relaxed it. r²SCAN at 500 eV (PAW, Γ point, dipole correction) then relaxed it for up to 12 steps, towards 0.12 eV/Å. Atoms tagged 0 stayed where the potentials put them, and those tagged 2 moved as one body. The undoped stacks' and crystalline oxides' values were calculated beforehand in the DFT code, with the same PAW files. A threshold shift is the vacuum step of a blank, which is the same stack with a layer of HfO₂, less this stack's.", "check_against_measurements": "This method missed its check: for six elements, differences between mean shifts were 0.32 V off, where 0.25 was allowed and predicting no change gives 0.44. That supports a large change's direction, and not its size. The other quantities are unchecked. Measured with Al alone, in other stacks: +40 mV for each 10¹⁴/cm² (Suarez-Segovia et al., IEEE Electron Device Letters), and +0.12 V for 0.56 nm of its oxide (Zheng et al., IEEE Transactions on Electron Devices, 2022). No measured shift was compared for Sn.", "limits": "There is no silicon channel, gate metal or fixed charge, and the layer was put at the interface by hand. The potentials have no explicit long-range electrostatics. PET-MAD's energies favour large dipoles more than r²SCAN's do, so it probably exaggerates differences between layers. The slab's free faces can set its gap. The melt's height is fixed by an assumed volume for each oxide, which the added thickness mostly repeats.", "note": "This is one small glass. Its step scatters from glass to glass by 0.6 to 1.2 V, depending on the layer, so only the mean of many is a prediction. A state's shares are as the DFT code divides it among the atoms, and another division would give other shares.", "zero_of_the_shifts": "The blank only adds HfO₂ to HfO₂, which should shift nothing, yet its vacuum step lies 0.26 ± 0.05 V from that of the stack with no layer, for an unknown cause. So the zero of these shifts is unsure by about that much, and those from the blank were mostly more negative than the measured ones.", "threshold_shift_of_all_cells_V": {"mean": 0.015, "standard_error": 0.067, "cells": 117, "mean_from_the_stack_with_no_layer": 0.282}, "r2SCAN": {"vacuum_step_hafnia_less_silica_eV": -1.16, "slab_gap_eV": 2.534, "highest_filled_state_shares": {"O": 0.96, "Si": 0.0, "Hf": 0.04, "Sn": 0.0, "Al": 0.0}, "lowest_empty_state_shares": {"O": 0.57, "Si": 0.04, "Hf": 0.02, "Sn": 0.36, "Al": 0.0}, "threshold_shift_V": -0.262, "largest_force_left_eV_per_angstrom": 0.093, "dopants": {"Al": {"effective_coordination_number": 4.29, "oxygen_bond_angstrom": 1.856, "share_of_its_oxygens_on_Si": 0.12, "share_of_its_oxygens_on_Hf": 0.62}, "Sn": {"effective_coordination_number": 4.64, "oxygen_bond_angstrom": 2.015, "share_of_its_oxygens_on_Si": 0.38, "share_of_its_oxygens_on_Hf": 0.48}}, "Si_O_Si_bridges": 38, "oxygens_on_one_Si": 20, "O_O_bonds": 0}, "structure_from_the_learned_potentials": {"cell_angstrom": [10.5, 10.5, 29.0], "elements": "O O Si O O O O O O Si Si O Si Si Si O O O Si O O O Si O O O Si Si O O Si O O O Si O Si O O Si O O O O O Si O Si O Si Si O O Si Si Si O O O O O Si O O O O Si Si O O O O Hf Hf O Hf O O Hf O Hf O O Hf Hf O Hf O Hf O O O O O O Hf O O O O O Hf O Hf O O Hf Hf O O Hf O O O O O O O O O Hf O O O O Hf O O Hf Hf Hf O O Hf O Hf Hf O O O O O Hf O Sn O O Sn Sn O Al O O Al O O O O O Sn O Sn O O Sn O O", "tags": "10000100011111010100010000011110100100011101110110011100100100010010101011121212111122212122221111112211112121212221212212112212111122222222112211111111111111111111111", "positions_angstrom": [[5.319, 4.329, 10.137], [2.27, 1.735, 8.355], [4.449, 5.534, 6.157], [8.019, 7.15, 5.164], [8.524, 3.012, 6.389], [0.499, 4.63, 10.418], [5.318, 6.712, 5.416], [0.569, 9.319, 8.604], [6.514, 10.289, 7.655], [2.585, 0.712, 9.619], [2.64, 9.391, 16.92], [5.878, 8.771, 9.735], [3.805, 2.567, 18.19], [0.803, 10.172, 11.958], [6.81, 8.898, 8.472], [8.181, 6.976, 14.007], [5.598, 1.404, 5.792], [8.383, 8.911, 9.147], [6.651, 0.181, 6.056], [6.735, 7.722, 7.362], [9.37, 0.597, 7.808], [2.546, 3.718, 12.047], [8.494, 4.187, 7.502], [1.124, 5.967, 8.28], [9.398, 8.479, 6.855], [2.342, 7.92, 7.133], [1.857, 1.486, 6.767], [9.48, 4.278, 10.063], [3.474, 1.506, 10.726], [1.976, 9.48, 12.783], [8.267, 3.665, 12.603], [7.057, 4.287, 8.202], [0.303, 7.297, 10.428], [2.818, 5.676, 6.063], [5.484, 4.293, 8.546], [8.822, 0.467, 18.034], [4.62, 2.615, 6.289], [8.17, 0.663, 5.62], [8.886, 5.684, 7.085], [6.226, 9.348, 11.223], [9.82, 9.307, 11.743], [7.212, 8.155, 11.875], [1.88, 10.378, 6.535], [0.015, 0.915, 12.74], [8.91, 3.209, 11.165], [1.162, 6.022, 9.926], [4.791, 5.529, 7.752], [2.863, 5.33, 12.204], [2.92, 1.486, 13.448], [1.972, 9.331, 7.768], [1.638, 6.504, 6.813], [8.59, 5.678, 10.266], [7.793, 2.207, 13.284], [5.443, 4.301, 11.757], [9.27, 1.555, 6.485], [6.573, 7.714, 5.742], [4.851, 9.576, 11.952], [0.367, 1.914, 6.208], [4.869, 4.063, 5.557], [4.968, 2.841, 12.334], [4.868, 2.918, 7.891], [9.285, 6.987, 6.203], [3.149, 9.836, 8.76], [6.924, 4.519, 12.316], [9.59, 3.572, 8.53], [6.321, 9.27, 5.27], [3.41, 2.351, 12.143], [9.541, 9.507, 8.111], [1.305, 0.267, 10.53], [3.066, 2.214, 5.97], [2.547, 6.057, 10.761], [0.346, 6.641, 5.812], [3.188, 6.869, 18.16], [1.351, 4.396, 19.622], [10.21, 0.524, 20.248], [3.196, 0.713, 22.298], [6.706, 0.542, 20.238], [8.446, 9.805, 21.82], [1.844, 1.772, 15.34], [6.694, 7.4, 23.833], [8.809, 2.528, 17.601], [6.683, 5.963, 16.254], [9.87, 8.602, 19.388], [3.839, 9.846, 13.669], [10.195, 5.961, 22.31], [3.192, 4.587, 23.783], [8.449, 3.296, 23.406], [5.405, 0.479, 14.265], [4.947, 8.548, 23.404], [7.621, 1.417, 16.175], [1.447, 7.077, 22.017], [4.944, 1.832, 22.013], [4.946, 7.079, 22.015], [3.194, 9.837, 23.766], [6.673, 5.572, 20.221], [8.439, 9.975, 19.718], [0.009, 1.112, 15.822], [8.694, 3.881, 16.256], [4.795, 3.957, 18.21], [10.308, 5.753, 20.207], [10.194, 7.399, 23.832], [3.196, 5.96, 22.31], [3.138, 0.077, 20.215], [0.039, 7.28, 17.949], [2.676, 2.933, 19.298], [1.473, 3.684, 15.138], [6.695, 5.963, 22.307], [1.796, 5.558, 15.426], [10.2, 2.147, 23.826], [2.158, 5.951, 13.511], [8.446, 8.551, 23.404], [8.602, 6.388, 18.25], [8.451, 4.555, 21.827], [1.45, 1.831, 22.008], [1.441, 9.803, 21.819], [1.658, 10.3, 17.82], [6.698, 9.843, 23.776], [1.745, 7.884, 19.202], [4.951, 9.804, 21.82], [10.2, 4.589, 23.784], [1.255, 9.795, 19.712], [3.196, 2.143, 23.833], [10.155, 3.507, 18.925], [7.224, 8.782, 16.345], [4.941, 4.553, 21.827], [4.945, 3.296, 23.408], [6.732, 8.812, 19.117], [6.696, 4.59, 23.778], [4.994, 10.187, 19.511], [8.516, 4.837, 19.684], [9.025, 10.263, 16.123], [3.315, 5.665, 20.013], [8.444, 7.08, 22.015], [10.198, 0.712, 22.3], [6.696, 2.15, 23.829], [1.446, 8.547, 23.404], [6.696, 0.714, 22.301], [3.198, 7.397, 23.836], [10.195, 9.841, 23.775], [8.447, 1.831, 22.013], [7.191, 0.173, 11.197], [7.562, 3.34, 18.818], [1.448, 3.296, 23.406], [1.446, 4.552, 21.824], [8.961, 7.539, 11.03], [8.163, 9.912, 14.183], [5.188, 6.454, 18.39], [8.61, 0.424, 12.532], [6.346, 2.031, 14.842], [3.966, 8.962, 17.89], [5.219, 4.879, 16.576], [9.214, 4.494, 13.561], [4.486, 5.451, 12.353], [5.029, 5.084, 19.719], [10.424, 6.156, 15.947], [2.857, 10.212, 15.534], [5.505, 3.665, 15.352], [3.63, 5.686, 16.378], [9.932, 8.655, 16.695], [6.83, 8.326, 14.423], [4.902, 8.266, 14.353], [8.655, 5.507, 15.234], [3.089, 2.313, 16.765], [1.507, 5.584, 17.974], [6.888, 7.374, 17.747], [2.066, 7.85, 16.628], [4.784, 1.315, 18.472]]}, "structure_after_r2SCAN": {"cell_angstrom": [10.5, 10.5, 29.0], "elements": "O O Si O O O O O O Si Si O Si Si Si O O O Si O O O Si O O O Si Si O O Si O O O Si O Si O O Si O O O O O Si O Si O Si Si O O Si Si Si O O O O O Si O O O O Si Si O O O O Hf Hf O Hf O O Hf O Hf O O Hf Hf O Hf O Hf O O O O O O Hf O O O O O Hf O Hf O O Hf Hf O O Hf O O O O O O O O O Hf O O O O Hf O O Hf Hf Hf O O Hf O Hf Hf O O O O O Hf O Sn O O Sn Sn O Al O O Al O O O O O Sn O Sn O O Sn O O", "tags": "10000100011111010100010000011110100100011101110110011100100100010010101011121212111122212122221111112211112121212221212212112212111122222222112211111111111111111111111", "positions_angstrom": [[5.366, 4.279, 10.139], [2.27, 1.735, 8.355], [4.449, 5.534, 6.157], [8.019, 7.15, 5.164], [8.524, 3.012, 6.389], [0.599, 4.485, 10.378], [5.318, 6.712, 5.416], [0.569, 9.319, 8.604], [6.514, 10.289, 7.655], [2.624, 0.698, 9.587], [2.854, 9.118, 16.658], [5.873, 8.656, 9.705], [4.098, 2.294, 17.881], [0.896, 10.032, 11.913], [6.81, 8.898, 8.472], [8.628, 6.886, 13.56], [5.598, 1.404, 5.792], [8.354, 8.978, 9.097], [6.651, 0.181, 6.056], [6.735, 7.722, 7.362], [9.37, 0.597, 7.808], [2.694, 3.602, 11.954], [8.494, 4.187, 7.502], [1.124, 5.967, 8.28], [9.398, 8.479, 6.855], [2.342, 7.92, 7.133], [1.857, 1.486, 6.767], [9.558, 4.178, 10.066], [3.612, 1.458, 10.608], [2.06, 9.287, 12.696], [8.355, 3.484, 12.461], [7.057, 4.287, 8.202], [0.378, 7.109, 10.618], [2.818, 5.676, 6.063], [5.484, 4.293, 8.546], [9.04, 0.19, 17.732], [4.62, 2.615, 6.289], [8.17, 0.663, 5.62], [8.886, 5.684, 7.085], [6.268, 9.302, 11.134], [9.908, 9.181, 11.673], [7.207, 8.12, 11.882], [1.88, 10.378, 6.535], [0.123, 0.759, 12.744], [8.962, 2.992, 11.032], [1.222, 5.915, 9.922], [4.791, 5.529, 7.752], [2.985, 5.215, 12.075], [3.04, 1.306, 13.283], [1.972, 9.331, 7.768], [1.638, 6.504, 6.813], [8.683, 5.542, 10.417], [7.908, 2.055, 13.167], [5.54, 4.196, 11.743], [9.27, 1.555, 6.485], [6.573, 7.714, 5.742], [4.857, 9.599, 11.76], [0.367, 1.914, 6.208], [4.869, 4.063, 5.557], [5.097, 2.717, 12.285], [4.868, 2.918, 7.891], [9.285, 6.987, 6.203], [3.149, 9.836, 8.76], [7.03, 4.397, 12.302], [9.59, 3.572, 8.53], [6.321, 9.27, 5.27], [3.548, 2.231, 12.04], [9.541, 9.507, 8.111], [1.378, 0.259, 10.541], [3.066, 2.214, 5.97], [2.684, 5.91, 10.624], [0.346, 6.641, 5.812], [3.505, 6.6, 17.83], [1.64, 4.119, 19.267], [10.49, 0.237, 19.901], [3.501, 0.414, 21.952], [6.988, 0.256, 19.892], [8.751, 9.506, 21.473], [2.007, 1.568, 15.135], [7.0, 7.101, 23.486], [9.18, 2.248, 17.195], [7.022, 5.845, 15.719], [10.14, 8.298, 19.114], [3.975, 9.626, 13.512], [10.501, 5.662, 21.963], [3.497, 4.288, 23.437], [8.754, 2.997, 23.059], [5.514, 0.273, 14.149], [5.252, 8.249, 23.057], [7.824, 1.145, 15.937], [1.752, 6.778, 21.671], [5.25, 1.532, 21.666], [5.252, 6.78, 21.668], [3.499, 9.538, 23.42], [6.962, 5.293, 19.861], [8.715, 9.695, 19.393], [0.155, 1.01, 15.733], [8.854, 3.622, 15.892], [5.11, 3.649, 17.919], [10.603, 5.464, 19.837], [10.5, 7.1, 23.486], [3.501, 5.661, 21.963], [3.44, -0.223, 19.874], [0.302, 7.005, 17.678], [3.005, 2.675, 19.021], [1.66, 3.474, 14.916], [7.0, 5.664, 21.96], [2.007, 5.339, 15.229], [10.505, 1.847, 23.48], [2.209, 5.847, 13.33], [8.751, 8.252, 23.058], [8.852, 6.085, 17.904], [8.756, 4.256, 21.48], [1.755, 1.532, 21.661], [1.747, 9.503, 21.473], [1.903, 10.044, 17.559], [7.003, 9.544, 23.429], [2.029, 7.589, 18.877], [5.256, 9.504, 21.474], [10.506, 4.29, 23.437], [1.526, 9.484, 19.418], [3.501, 1.844, 23.486], [10.52, 3.241, 18.5], [7.486, 8.528, 15.989], [5.247, 4.254, 21.48], [5.25, 2.997, 23.061], [6.989, 8.507, 18.776], [7.002, 4.29, 23.431], [5.286, 9.911, 19.17], [8.796, 4.524, 19.343], [9.236, 10.001, 15.844], [3.678, 5.433, 19.644], [8.75, 6.781, 21.669], [10.503, 0.412, 21.953], [7.001, 1.85, 23.482], [1.751, 8.247, 23.058], [7.001, 0.415, 21.954], [3.504, 7.098, 23.489], [10.5, 9.542, 23.428], [8.752, 1.532, 21.666], [7.233, 0.119, 11.105], [7.932, 3.012, 18.501], [1.754, 2.996, 23.059], [1.751, 4.252, 21.478], [9.124, 7.202, 11.528], [8.305, 9.743, 13.947], [5.565, 6.046, 17.853], [8.73, 0.321, 12.343], [6.48, 1.807, 14.715], [4.222, 8.655, 17.556], [5.507, 4.737, 16.332], [9.426, 4.341, 13.262], [4.591, 5.347, 12.348], [5.342, 4.734, 19.409], [10.615, 5.928, 15.705], [3.0, 10.002, 15.318], [5.752, 3.509, 15.132], [3.89, 5.46, 16.06], [10.15, 8.413, 16.454], [7.032, 8.116, 14.061], [5.096, 8.044, 14.102], [8.905, 5.296, 14.934], [3.34, 2.101, 16.473], [1.811, 5.32, 17.619], [7.214, 7.125, 17.382], [2.281, 7.586, 16.336], [5.049, 1.007, 18.087]]}, "run_times": ["melt and quench of 2 cells with the learned potential PET-MAD, 64 runs (167 atoms): 3,048 to 6,376 s each on 4 vCPUs (AMD EPYC, Intel Xeon).", "r²SCAN relaxation, 128 runs (167 atoms): 121 to 1,069 s each on 16 vCPUs (AMD EPYC, Intel Xeon).", "HSE06 single point, 2 runs (167 atoms): 649 to 962 s each on 16 vCPUs (Intel Xeon)."]}